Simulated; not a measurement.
{"formula": "Ta2SnB", "space_group": "P6_3/mmc", "property": "plasma frequency and Fermi velocity", "method": {"name": "r²SCAN", "program": "The DFT code and BoltzTraP2 26.3.1", "known_error": "In our tests on 28 metals, its plasma frequencies missed the measured ones by 13% in the median and were mostly too high, most of all in the magnets Fe and FeSn, at 1.7 and 2.6 times the measured."}, "notes": ["BoltzTraP2 interpolated the bands from 320 irreducible k-points. The sums over the Fermi surface are at 300 K, without spin–orbit coupling. The plasma frequency is Drude's, unscreened. All electrons are taken to have one mean free path λ, which isn't calculated. Correlations that make electrons heavier are left out.", "The remaining notes are on the crystal's structure and ground state.", "r²SCAN puts grey tin, the reference for Sn, about 0.1 eV per atom too far below white tin, the metal (against the real difference in Mehl et al., arXiv:2010.07168). So a metal's formation energy can be about 0.1 eV too high for each Sn atom, as our fit to measured intermetallics also finds, with a wide scatter. That changes its energy above the hull only where elemental Sn is a competing phase."], "structure": {"cell": {"a": 3.267, "c": 13.971}, "sites": [["Ta", "4f", "1/3", "2/3", 0.5869], ["Sn", "2c", "1/3", "2/3", 0.25], ["B", "2a", 0, 0, 0]], "relaxed_in": "r²SCAN", "starting_structure": "a calculated one from the Open Quantum Materials Database"}, "values": {"plasma_frequency_eV": 4.98, "rms_fermi_velocity_1e5_m_per_s": 5.55, "resistivity_times_mean_free_path_1e-16_ohm_m2": 12.9, "lowest_plasma_frequency_eV": 3.82, "highest_plasma_frequency_eV": 5.47, "resistivity_times_mean_free_path_along_best_axis_1e-16_ohm_m2": 10.6, "resistivity_times_mean_free_path_along_worst_axis_1e-16_ohm_m2": 22.8}, "ground_state": {"method": "r²SCAN", "program": "dft", "energy_above_hull_meV_per_atom": 58, "magnetic_order": "none"}, "notes_on_the_results": {"notes": ["The plasma frequency is 5.47 eV in the ab plane and 3.82 along c, with a root mean square of 4.98. On their own k-mesh, these sums have 0.50 states per eV and atom at the Fermi level.", "The resistivity times λ is 10.6 × 10⁻¹⁶ Ω m² in the ab plane and 22.8 along c, with a harmonic mean of 12.9."]}, "run_times": {"this_property": ["r²SCAN single point with band energies, 2 runs (8 atoms, 432 k-points): 13 s (bands at 72 k-points) and 16 s (bands at 132 k-points) on 4 vCPUs (AMD EPYC).", "r²SCAN single point with band energies, 3 runs (8 atoms, 432 k-points, bands at 320 k-points): 6 to 12 s each on 16 vCPUs (AMD EPYC), summing to 28 s.", "BoltzTraP2, band interpolation and Boltzmann transport, 3 runs (8 atoms, 6 bands): from 9 s (132 irreducible k-points) to 16 s (320 irreducible k-points) on 4 vCPUs (AMD EPYC), summing to 35 s.", "Together these used 12 vCPU-minutes."]}}